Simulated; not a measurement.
{"formula": "Mn2FeZn", "space_group": "Pmm2", "property": "relaxed structure and formation energy", "method": {"name": "r²SCAN", "program": "dft", "known_error": "On magnetic metals in our tests, it missed measured formation enthalpies by 0.08 eV per atom and volumes by 2% on average. Its competing phases and elements may have used any of our builds. Put on one zero, their energies agreed within 0.13 meV per atom in nine of ten, but about one magnetic run in fifty ended in another state."}, "notes": ["A learned potential took the relaxation's first steps, and DFT finished it. No distortion of lower symmetry was looked for, except any that an order of spins or orbitals brings, so the crystal may be unstable against one.", "The hull is built from a list of measured and predicted phases of these elements, in the same method. Most of those were relaxed by a learned potential and then loosely by DFT, which in a few left the potential's cell as it was.", "In our tests the cohesive energies of 22 transition metals missed by 0.4 eV per atom on average, and a compound carries its elements' errors in proportion.", "The states at the Fermi level are averaged over about 0.1 eV.", "A label such as Mn1 counts that element's sites, in the structure's order.", "The formation energy is relative to antiferromagnetic δ-Mn (lower in r²SCAN than its usual form), ferromagnetic bcc Fe and hcp Zn.", "Our list of phases has no other structure of this formula, so none was compared.", "r²SCAN puts the magnetic metals Cr, Fe and Co too low in energy beside many of their compounds, so one that has been made can seem unstable, most of all where that element is among its competing phases. In our tests, the formation energies of CoSb, Co₂P, Zr₂Co, HfCo₂, FeGe, FeSi and Cr₃Si lay about 0.1 to 0.2 eV per atom above measured ones, but those of Pt's alloys with Cr or Fe (CrPt₃, FePt, FePt₃ and Fe₃Pt) lay about as far below.", "r²SCAN can give a metal moments that are too large, or that the real one lacks, and can choose the wrong order.", "r²SCAN's large moments on Mn made several metals' volumes over 5% too large in our tests."], "values": {"formation_energy_eV_per_atom": -0.001, "energy_above_hull_meV_per_atom": 69, "cohesive_energy_eV_per_atom": 3.15, "band_gap_eV": 0.0, "states_at_fermi_level_per_eV_per_atom": 0.48, "unenhanced_sommerfeld_coefficient_mJ_per_K2_per_mol_of_atoms": 1.12, "density_g_per_cm3": 7.2, "volume_Å3_per_atom": 13.32, "magnetic_order": "antiferromagnetic", "kind_of_order_is_decided_in_this_method": true, "net_moment_μB_per_formula_unit": 0.0, "dimensions_of_bonding": 3, "is_polar": true, "nearest_neighbours_Å": {"Fe–Zn": 2.55, "Mn–Mn": 2.59}, "neighbours": {"Mn1": "6 Mn (4 at 2.59 and 2 at 2.82 Å), 4 Zn at 2.65 Å and 2 Fe at 2.84 and 2.85 Å [cuboctahedron]", "Mn2": "6 Mn (4 at 2.59 and 2 at 2.82 Å), 4 Fe at 2.61 Å and 2 Zn at 2.78 and 2.91 Å", "Fe": "4 Zn at 2.55 Å, 6 Mn (4 at 2.61, 1 at 2.84 and 1 at 2.85 Å) and 2 Fe at 2.82 Å [cuboctahedron]", "Zn": "4 Fe at 2.55 Å, 6 Mn (4 at 2.65, 1 at 2.78 and 1 at 2.91 Å) and 2 Zn at 2.82 Å"}, "lowest_mixture_of_other_formulas": [{"formula": "Mn2Zn", "space_group": "I4/mmm", "share_of_atoms": 0.75, "formation_energy_eV_per_atom": -0.093, "structure_is_from": "our own calculations"}, {"formula": "Fe", "share_of_atoms": 0.25}], "energy_above_that_mixture_meV_per_atom": 69}, "structure": {"cell": {"a": 2.818, "b": 3.322, "c": 5.691}, "sites": [["Mn", "1a", 0, 0, 0], ["Mn", "1d", 0.5, 0.5, 0.2453], ["Fe", "1a", 0, 0, 0.4991], ["Zn", "1d", 0.5, 0.5, 0.7333]], "relaxed_in": "r²SCAN", "before_relaxation": {"source": "a calculated one from the Alexandria database", "space_group": "Pmm2", "cell": {"a": 2.578, "b": 3.594, "c": 5.224}, "sites": [["Mn", "1a", 0, 0, 0], ["Mn", "1d", 0.5, 0.5, 0.2388], ["Fe", "1a", 0, 0, 0.4839], ["Zn", "1d", 0.5, 0.5, 0.7352]]}}, "run_times": {"relaxation_and_ground_state": ["The learned potential PET-OMat, first guess at the structure, which DFT may not use (4 atoms): 9 s on 4 vCPUs (AMD EPYC).", "r²SCAN single point, 25 runs (spin-polarised): from 12 s (4 atoms, 180 k-points) to 37 s (8 atoms, 420 k-points, light settings) on 4 vCPUs (Intel Xeon), summing to 9.4 min.", "r²SCAN single point, 16 runs (8 atoms, spin-polarised): from 7 s (400 k-points, light settings) to 19 s (792 k-points) on 16 vCPUs, summing to 2.9 min.", "r²SCAN relaxation (4 atoms, 700 k-points, spin-polarised, 7 steps): 54 s on 4 vCPUs (Intel Xeon).", "r²SCAN relaxation, 11 runs (spin-polarised): from 6 s (4 atoms, 700 k-points, 3 steps) to 58 s (8 atoms, 384 k-points, 13 steps) on 16 vCPUs, summing to 4.8 min.", "r²SCAN single point with band energies (8 atoms, 858 k-points, bands at 328 k-points, spin-polarised): 19 s on 16 vCPUs (AMD EPYC).", "Together these used 2.8 vCPU-hours."]}}